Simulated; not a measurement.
{"formula": "LaScNi10", "space_group": "Pmmm", "property": "magnetic ground state among collinear orders", "method": {"name": "r²SCAN", "program": "dft", "known_error": "On metals of V to Ni other than oxides and halides in our tests, it told rightly whether a magnet has a net moment or is an antiferromagnet in 82 of 96, made strong magnets' net moments 14% too large on average, and gave moments to 13 of 22 that have no magnetic order. Its competing phases and elements may have used any of our builds. Put on one zero, their energies agreed within 0.13 meV per atom in nine of ten, but about one magnetic run in fifty ended in another state."}, "notes": ["The moments are spins alone, and a site's is that within a sphere whose radius is about 0.4 of its atom's shortest bond.", "A label such as Ni1 counts that element's sites, in the structure's order.", "Moments that are too large can reverse the polarisation's sign, as they do in iron.", "In our tests r²SCAN made most magnetic metals' net moments too large, a few by over half. A weak moment can be several times too large, and even a large one may not be real."], "caution": "Some of these results are doubtful; see the notes after them.", "values": {"magnetic_order": "ferromagnetic", "kind_of_order_is_decided_in_this_method": true, "net_moment_μB_per_formula_unit": 3.73, "magnetisation_T": 0.27, "site_moments_μB": {"La": -0.08, "Sc": -0.11, "Ni1": 0.54, "Ni2": 0.46, "Ni3": 0.4, "Ni4": 0.39, "Ni5": 0.51}, "spin_polarisation_at_fermi_level_percent": -53, "list_of_orders": [{"order": "parallel spins", "energy_meV_per_magnetic_atom": 0}, {"order": "spins opposed in all of the Ni1–Ni1 pairs at 3.93 Å and none of the Ni1–Ni2 pairs at 4.84 Å (0.3 μB on only 3/5 of the Ni)", "energy_meV_per_magnetic_atom": 27}, {"order": "spins opposed in none of the Ni1–Ni1 pairs at 3.93 Å and all of the Ni1–Ni2 pairs at 4.84 Å (0.2 μB on only 1/5 of the Ni)", "energy_meV_per_magnetic_atom": 28}]}, "structure": {"cell": {"a": 3.932, "b": 4.816, "c": 8.398}, "sites": [["La", "1a", 0, 0, 0], ["Sc", "1g", 0, 0.5, 0.5], ["Ni", "1d", 0.5, 0, 0.5], ["Ni", "1f", 0.5, 0.5, 0], ["Ni", "2q", 0, 0, 0.3432], ["Ni", "2r", 0, 0.5, 0.1815], ["Ni", "4v", 0.5, 0.255, 0.2603]], "relaxed_in": "r²SCAN", "starting_structure": "a calculated one from the Alexandria database"}, "ground_state": {"method": "r²SCAN", "program": "dft", "energy_above_hull_meV_per_atom": 13}, "notes_on_the_results": {"notes": ["By their coarse meshes of k-points, the list's energies can be several meV off.", "The polarisation is averaged over about 0.1 eV, and is negative since it favours the minority spin.", "This is the lowest state found from 34 collinear starts. The list's distances and energies, per Ni, are from rougher runs with fewer k-points, on the structure relaxed from parallel spins. The list leaves out the state without moments, which lies at +28."]}}